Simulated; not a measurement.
{"formula": "MnCo5Zn2", "space_group": "I4/mmm", "property": "plasma frequency and Fermi velocity", "method": {"name": "r²SCAN", "program": "The DFT code and BoltzTraP2 26.3.1", "known_error": "In our tests on 28 metals, its plasma frequencies missed the measured ones by 13% in the median and were mostly too high, most of all in the magnets Fe and FeSn, at 1.7 and 2.6 times the measured."}, "notes": ["BoltzTraP2 interpolated the bands from 4692 irreducible k-points. The sums over the Fermi surface are at 300 K, without spin–orbit coupling. The plasma frequency is Drude's, unscreened. All electrons are taken to have one mean free path λ, which isn't calculated. Correlations that make electrons heavier are left out.", "These are the figures of the magnetic order that is given, and can change much with that order.", "The remaining notes are on the crystal's structure and ground state.", "r²SCAN puts the magnetic metals Cr, Fe and Co too low in energy beside many of their compounds, so one that has been made can seem unstable, most of all where that element is among its competing phases.", "r²SCAN can give a metal moments that are too large, or that the real one lacks, and can choose the wrong order."], "structure": {"cell": {"a": 4.051, "c": 11.364}, "sites": [["Mn", "2a", 0, 0, 0], ["Co", "2b", 0, 0, 0.5], ["Co", "8g", 0, 0.5, 0.1199], ["Zn", "4e", 0, 0, 0.25]], "relaxed_in": "r²SCAN", "starting_structure": "a calculated one from the Alexandria database"}, "values": {"plasma_frequency_eV": 3.6, "rms_fermi_velocity_1e5_m_per_s": 3.6, "resistivity_times_mean_free_path_1e-16_ohm_m2": 14.9, "lowest_plasma_frequency_eV": 2.36, "highest_plasma_frequency_eV": 4.08, "resistivity_times_mean_free_path_along_best_axis_1e-16_ohm_m2": 11.5, "resistivity_times_mean_free_path_along_worst_axis_1e-16_ohm_m2": 36.0}, "ground_state": {"method": "r²SCAN", "program": "dft", "energy_above_hull_meV_per_atom": 67, "magnetic_order": "antiferromagnetic"}, "notes_on_the_results": {"notes": ["The plasma frequency is 4.08 eV in the ab plane and 2.36 along c, with a root mean square of 3.60. On their own k-mesh, these sums have 0.45 states per eV and atom at the Fermi level.", "The resistivity times λ is 11.5 × 10⁻¹⁶ Ω m² in the ab plane and 36.0 along c, with a harmonic mean of 14.9."]}, "run_times": {"this_property": ["r²SCAN single point with band energies, 28 runs (16 atoms, 432 k-points, spin-polarised): from 19 s (bands at 50 k-points) to 73 s (bands at 320 k-points) on 16 vCPUs (AMD EPYC), summing to 22 min.", "BoltzTraP2, band interpolation and Boltzmann transport, 5 runs (16 atoms, 24 bands): from 8 s (50 irreducible k-points) to 27 s (1,734 irreducible k-points) on 4 vCPUs (Intel Xeon), summing to 65 s.", "BoltzTraP2, band interpolation and Boltzmann transport (16 atoms, 24 bands, 4,692 irreducible k-points): 3.2 min on 32 vCPUs (AMD EPYC).", "Together these used 7.6 vCPU-hours."]}}